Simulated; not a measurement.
{"formula": "Ba4PHS2", "space_group": "Imma", "property": "refractive index and optical absorption", "method": {"name": "r²SCAN+rVV10 by independent particles, moved to HSE06's gap, without excitons, local fields, phonons or spin–orbit coupling", "program": "dft", "known_error": "In our tests on 54 crystals with direct gaps over 1.2 eV, it missed the refractive index measured below the gap by 3% on average, while Abbe numbers were about a quarter too high, and absorption near the edge was often only half the measured."}, "notes": ["The onsets share the error of HSE06's gap. In our tests on 150 semiconductors to which it gave 1 to 4 eV, HSE06 missed the measured gap by 0.3 eV on average, and was up to about 1 eV too narrow in ionic ones."], "caution": "The crystal's structure or ground state is in some doubt; see the notes after the results.", "values": {"refractive_index_at_long_wavelengths": 2.32, "electronic_permittivity": 5.4, "refractive_index_at_589_nm": 2.57, "refractive_index_at_589_nm_by_polarisation": {"along a": 2.43, "along b": 2.52, "along c": 2.74}, "birefringence_at_long_wavelengths": 0.046, "birefringence_at_589_nm": 0.31, "abbe_number": null, "onset_of_direct_absorption_at_1_per_μm_eV": 1.48, "onset_above_band_gap_eV": 0.12, "onset_of_direct_absorption_at_10_per_μm_eV": 2.24, "direct_absorption_at_589_nm_per_μm": 8.6, "efficiency_of_an_ideal_solar_cell_0.5_μm_thick_by_direct_absorption_percent": 29.2}, "structure": {"cell": {"a": 9.055, "b": 9.058, "c": 12.639}, "sites": [["Ba", "8h", 0, 0.0033, 0.2488], ["Ba", "8i", 0.2428, 0.25, 0.4977], ["P", "4c", 0.25, 0.25, 0.25], ["H", "4a", 0, 0, 0], ["S", "4b", 0, 0, 0.5], ["S", "4d", 0.25, 0.25, 0.75]], "relaxed_in": "r²SCAN+rVV10", "starting_structure": "a calculated one from the Alexandria database"}, "ground_state": {"method": "r²SCAN+rVV10", "program": "dft", "energy_above_hull_meV_per_atom": 70, "magnetic_order": "none"}, "notes_on_the_results": {"notes": ["Every transition is moved up by 0.46 eV, which makes the least direct gap 1.36 eV, as in HSE06. That is also its band gap.", "The transition across r²SCAN+rVV10's least direct gap, at Γ, is weak: its Kane energy 2|p|²/m is 0.33 eV, as a mean over polarisations (1.0 along a, 0.00 along b and 0.00 along c). The first transition at that point whose mean Kane energy is 1 eV or more lies 0.34 eV higher.", "Some polarisation reaches 1 per μm at 1.37 eV, and at 1.74 eV all of them do, a spread of 0.37 eV. By axis, it is first reached at 1.37 eV along a, 1.64 eV along b and 1.74 eV along c.", "Up to 8 eV, the mean ε₂, smoothed by 0.1 eV, has peaks of 2.7 at 2.6 eV and 6.0 at 7.0 eV.", "Light of 589 nm lies above the direct gap, so the index there is the real part of a complex one, which we haven't tested and which can change fast with the wavelength. The mean index doesn't rise from 656 nm to 486, where it is 2.63 and 2.49, so it has no Abbe number.", "Sunlight (AM1.5G) offers 34.5 mA/cm² above the band gap of 1.36 eV, of which a film 500 nm thick on a mirror, with no reflection at its front, absorbs 30.1. With only the radiative loss of a perfect absorber with that gap, a film's efficiency would be 29.2%.", "The remaining notes are on the crystal's structure and ground state.", "At its size, the gap in r²SCAN+rVV10 is typically 20 to 40% too narrow, by our tests, and can be under half the real one."]}, "run_times": {"this_property": ["HSE06 single point with band energies (16 atoms, 3×3×3 k-mesh, bands at 5 k-points): 43 s on 16 vCPUs (Intel Xeon).", "r²SCAN+rVV10 single point with independent-particle optics (16 atoms, 72 k-points, 36-point k-mesh for the optics, 188 bands, k·p interpolation between the k-points): 33 s on 16 vCPUs (Intel Xeon).", "r²SCAN+rVV10 single point with independent-particle optics (16 atoms, 72 k-points, 1 k-point for the optics, 67 empty bands): 20 s on 16 vCPUs (Intel Xeon).", "Together these used 26 vCPU-minutes."]}}